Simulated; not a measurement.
{"formula": "Fe2Pt9Au", "space_group": "P4/mmm", "property": "relaxed structure and formation energy", "method": {"name": "r²SCAN", "program": "our DFT code", "known_error": "On magnetic metals in our tests, it missed measured formation enthalpies by 0.08 eV per atom and volumes by 2% on average. Its competing phases and elements may have used any of our builds. Put on one zero, their energies agreed within 0.13 meV per atom in nine of ten, but about one magnetic run in fifty ended in another state."}, "notes": ["A learned potential took the relaxation's first steps, and DFT finished it. No distortion of lower symmetry was looked for, except any that an order of spins or orbitals brings, so the crystal may be unstable against one.", "The values with spin–orbit coupling rest on a further run, with no atom moved and the spins started along c. All the others leave it out. In our tests on six compounds, our DFT code and VASP differed by 0.01 eV per atom on average in the coupling's effect on the formation energy.", "The hull is built from a list of measured and predicted phases of these elements, in the same method. Most of those were relaxed by a learned potential and then loosely by DFT, which in a few left the potential's cell as it was.", "In our tests the cohesive energies of 22 transition metals missed by 0.4 eV per atom on average, and a compound carries its elements' errors in proportion.", "The states at the Fermi level are averaged over about 0.1 eV.", "A label such as Pt1 counts that element's sites, in the structure's order.", "The formation energy is relative to ferromagnetic bcc Fe, fcc Pt and fcc Au.", "Our list of phases has no other structure of this formula, so none was compared.", "r²SCAN puts the magnetic metals Cr, Fe and Co too low in energy beside many of their compounds, so one that has been made can seem unstable, most of all where that element is among its competing phases. In our tests, the formation energies of CoSb, Co₂P, Zr₂Co, HfCo₂, FeGe, FeSi and Cr₃Si lay about 0.1 to 0.2 eV per atom above measured ones, but those of Pt's alloys with Cr or Fe (CrPt₃, FePt, FePt₃ and Fe₃Pt) lay about as far below.", "r²SCAN can give a metal moments that are too large, or that the real one lacks, and can choose the wrong order."], "structure": {"cell": {"a": 3.915, "c": 11.789}, "sites": [["Fe", "2g", 0, 0, 0.3319], ["Pt", "1c", 0.5, 0.5, 0], ["Pt", "2e", 0, 0.5, 0.5], ["Pt", "2h", 0.5, 0.5, 0.3384], ["Pt", "4i", 0, 0.5, 0.1771], ["Au", "1a", 0, 0, 0]], "relaxed_in": "r²SCAN", "before_relaxation": {"source": "a calculated one from the Alexandria database", "space_group": "P4/mmm", "cell": {"a": 3.951, "c": 11.851}, "sites": [["Fe", "2g", 0, 0, 0.3322], ["Pt", "1c", 0.5, 0.5, 0], ["Pt", "2e", 0, 0.5, 0.5], ["Pt", "2h", 0.5, 0.5, 0.3385], ["Pt", "4i", 0, 0.5, 0.1774], ["Au", "1a", 0, 0, 0]]}}, "values": {"formation_energy_eV_per_atom": -0.196, "energy_above_hull_meV_per_atom": 23, "cohesive_energy_eV_per_atom": 5.52, "band_gap_eV": 0.0, "states_at_fermi_level_per_eV_per_atom": 0.72, "unenhanced_sommerfeld_coefficient_mJ_per_K2_per_mol_of_atoms": 1.69, "density_g_per_cm3": 18.97, "volume_Å3_per_atom": 15.06, "magnetic_order": "ferromagnetic", "kind_of_order_is_decided_in_this_method": true, "net_moment_μB_per_formula_unit": 9.98, "formation_energy_with_spin_orbit_eV_per_atom": -0.18, "band_gap_with_spin_orbit_eV": 0.0, "states_at_fermi_level_with_spin_orbit_per_eV_per_atom": 0.74, "dimensions_of_bonding": 3, "is_polar": false, "nearest_neighbours_Å": {"Fe–Pt": 2.68, "Pt–Pt": 2.73, "Pt–Au": 2.77}, "neighbours": {"Fe": "12 Pt (4 at 2.68, 4 at 2.77 and 4 at 2.79 Å) [cuboctahedron]", "Pt1": "4 Au at 2.77 Å and 8 Pt at 2.86 Å [cuboctahedron]", "Pt2": "8 Pt (4 at 2.73 and 4 at 2.77 Å) and 4 Fe at 2.79 Å [cuboctahedron]", "Pt3": "8 Pt at 2.73 Å and 4 Fe at 2.77 Å [cuboctahedron]", "Pt4": "2 Fe at 2.68 Å, 8 Pt (2 at 2.73, 4 at 2.77 and 2 at 2.86 Å) and 2 Au at 2.86 Å [cuboctahedron]", "Au": "12 Pt (4 at 2.77 and 8 at 2.86 Å) [cuboctahedron]"}, "shortest_distances_of_other_pairs_Å": {"Fe–Au": 3.91, "Fe–Fe": 3.92, "Au–Au": 3.92}, "lowest_mixture_of_other_formulas": [{"formula": "FePt5", "space_group": "Cmmm", "share_of_atoms": 0.75, "formation_energy_eV_per_atom": -0.225, "structure_is_from": "OQMD"}, {"formula": "FePt3", "space_group": "Pm-3m", "share_of_atoms": 0.167, "formation_energy_eV_per_atom": -0.297, "structure_is_from": "the Materials Project"}, {"formula": "Au", "share_of_atoms": 0.083}], "energy_above_that_mixture_meV_per_atom": 23}, "run_times": {"relaxation_and_ground_state": ["The learned potential PET-OMat, first guess at the structure, which DFT may not use (12 atoms): 11 s on 4 vCPUs (AMD EPYC).", "Our DFT code, r²SCAN single point, 8 runs (12 atoms): from 11 s (243 k-points, light settings) to 32 s (243 k-points, spin-polarised, light settings) on 4 vCPUs, summing to 3.1 min.", "Our DFT code, r²SCAN single point, 14 runs (spin-polarised): from 11 s (24 atoms, 100 k-points, light settings) to 66 s (48 atoms, 64 k-points, light settings) on 16 vCPUs, summing to 5.2 min.", "Our DFT code, r²SCAN relaxation (12 atoms, 196 k-points, spin-polarised, 4 steps): 16 s on 16 vCPUs (AMD EPYC).", "Our DFT code, r²SCAN single point with band energies (12 atoms, 648 k-points, bands at 126 k-points, spin-polarised): 28 s on 16 vCPUs (AMD EPYC).", "Our DFT code, r²SCAN single point with density of states (12 atoms, 128 k-points, 1,024-point k-mesh for the density of states, spin-polarised): 18 s on 16 vCPUs (AMD EPYC).", "Our DFT code, r²SCAN+SOC single point with density of states (12 atoms, 128 k-points, 1,024-point k-mesh for the density of states): 49 s on 16 vCPUs (AMD EPYC).", "Together these used 2.1 vCPU-hours."]}}